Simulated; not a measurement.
{"material": "amorphous Zn₅₆Ge₃₀Sn₁₄ oxide", "nominal_atomic_percent": {"Ge": 12.3, "O": 59.02, "Sn": 5.74, "Zn": 22.95}, "how_its_cells_were_made": "The learned potential PET-MAD-S 1.6 cooled 6 melts of about 100 atoms (starting temperature 3100 to 3600 K) at 69 to 80 K/ps, with its pressure corrected to DFT's, to 45% of their starting temperature, and then to 300 K in a few ps. VASP, in r²SCAN+rVV10 without spin, then relaxed each glass's atoms and volume at 0 K. Springs kept the hot anions from pairing. So fast a quench leaves more disorder than a real glass has, and the composition may really crystallise or unmix.", "cell": "Number 1 of 6. One cell's values scatter about the glass's.", "atoms_in_the_cell": {"Ge": 12, "O": 59, "Sn": 6, "Zn": 23}, "structure": {"method": "A learned potential's quench, last relaxed in r²SCAN+rVV10 by our DFT code.", "cubic_cell_side_angstrom": 10.644, "positions_angstrom": {"Ge": [[3.64, 5.22, 7.46], [0.52, 4.99, 8.13], [7.12, 2.92, 7.28], [9.89, 6.87, 0.3], [9.52, 8.21, 5.04], [4.44, 0.52, 0.8], [7.63, 3.79, 4.38], [2.01, 10.51, 2.78], [3.06, 9.61, 7.68], [0.39, 9.47, 9.47], [4.11, 5.28, 1.11], [1.27, 7.56, 2.74]], "O": [[5.52, 4.97, 0.08], [2.5, 8.64, 6.32], [1.43, 3.46, 4.27], [9.39, 3.77, 4.58], [3.93, 2.5, 5.14], [0.63, 9.4, 2.95], [6.79, 3.99, 5.93], [2.77, 0.68, 7.4], [8.09, 7.41, 4.35], [2.94, 10.37, 1.29], [9.92, 8.08, 9.47], [8.57, 2.01, 7.02], [4.77, 9.27, 7.69], [1.16, 3.37, 7.58], [8.38, 5.76, 10.37], [0.19, 1.35, 5.56], [7.0, 3.87, 8.8], [1.3, 1.45, 2.42], [7.93, 10.02, 7.63], [9.51, 1.92, 9.75], [8.79, 9.8, 4.78], [9.94, 5.87, 1.8], [0.02, 10.22, 0.36], [8.78, 8.08, 1.31], [10.46, 3.51, 0.89], [9.5, 4.36, 8.27], [0.44, 5.74, 9.88], [6.02, 7.92, 2.4], [5.35, 1.22, 2.14], [2.77, 4.25, 0.66], [5.35, 7.78, 5.0], [2.18, 5.98, 8.18], [0.19, 7.31, 4.27], [10.6, 10.57, 8.19], [7.1, 2.24, 3.74], [7.32, 6.75, 7.47], [4.39, 5.04, 2.82], [7.48, 10.07, 2.51], [5.75, 10.41, 5.03], [0.92, 7.64, 0.94], [5.9, 1.69, 7.51], [2.96, 0.11, 4.21], [3.65, 6.87, 0.54], [0.29, 5.67, 6.46], [6.84, 7.91, 9.76], [7.09, 5.12, 3.41], [3.64, 5.45, 5.75], [7.47, 3.06, 0.74], [4.84, 6.28, 8.21], [1.72, 1.62, 10.01], [2.88, 8.31, 3.09], [3.89, 3.67, 8.24], [1.73, 5.84, 3.01], [10.03, 8.28, 6.68], [5.09, 9.59, 0.39], [4.52, 1.75, 10.22], [9.44, 1.23, 2.22], [7.52, 0.19, 0.12], [2.07, 8.92, 9.09]], "Sn": [[6.99, 8.95, 0.75], [0.22, 1.58, 0.65], [8.97, 3.82, 10.16], [6.81, 9.02, 4.08], [7.45, 1.41, 1.86], [6.63, 6.01, 9.23]], "Zn": [[4.09, 2.16, 7.05], [10.13, 3.07, 6.43], [8.37, 6.35, 2.67], [6.17, 10.48, 7.01], [1.17, 7.34, 6.53], [1.03, 4.74, 1.6], [8.47, 8.17, 8.05], [5.5, 6.24, 3.82], [4.14, 8.36, 1.61], [2.09, 1.7, 5.17], [5.88, 3.07, 10.27], [3.7, 8.96, 4.8], [1.06, 1.53, 8.19], [5.16, 1.43, 4.14], [2.13, 6.89, 10.01], [8.41, 0.53, 9.06], [5.61, 7.55, 6.93], [10.5, 2.19, 3.73], [9.44, 0.16, 6.41], [0.51, 5.14, 4.57], [3.22, 4.23, 4.26], [9.57, 9.8, 2.09], [2.96, 3.01, 9.84]]}}, "density": {"method": "The volume that VASP's r²SCAN+rVV10 gave after the learned potential's quench.", "known_error": "It was 4% from the measured density (root mean square) in 45 oxide glasses and dense films.", "g_per_cm3": 5.55}, "thermal_conductivity": {"method": "Calculated by the harmonic theory of Allen and Feldman, in r²SCAN+rVV10 without spin, by our plane-wave PAW DFT code. That relaxed the cell's atoms again at its volume, to 0.003 eV/Å, and found its force constants by perturbation theory, at 500 eV and Γ. They were interpolated to 4×4×4 wavevectors, with the long-ranged forces of the Born charges. A mode's diffusivity sums its couplings to the others by the heat flux, and we gave that sum's delta function a Gaussian's standard deviation of 1 meV, which is four spacings of the lower half of the modes. The modes have Bose–Einstein statistics, and the structure is frozen at every temperature. Anharmonicity, the long free paths of sound waves, any electrons' heat and a film's interfaces are left out.", "known_error": "It usually reads low, and it failed its check on films. For about 55 bulk oxide glasses at room temperature, it gave a median 0.8 of the measured value, and 0.65 to 1.1 for eight in ten. About a quarter of those were measured as diffusivities, which we multiplied by our own heat capacities. For 19 oxide and nitride films the median was 0.8 too, but that range was 0.5 to 1.6, and it predicted the changes between one laboratory's films no better than assuming none. In–Zn and In–Ga–Zn oxides read 0.45 to 0.75, and no oxide of Hf or Zr could be checked. Other temperatures are nearly unchecked, and the cold values can be much lower still, as Si₃N₄'s was at 100 K.", "at_300_k_w_per_m_k": 0.773, "along_x_y_and_z_at_300_k_w_per_m_k": [0.781, 0.837, 0.7], "by_temperature_w_per_m_k": {"100 K": 0.453, "150 K": 0.586, "200 K": 0.673, "250 K": 0.732, "300 K": 0.773, "400 K": 0.824, "500 K": 0.852, "600 K": 0.868}}, "dielectric_response": {"method": "Perturbation theory in r²SCAN+rVV10 by our DFT code, on a shifted 2×2×2 mesh, with the ions' part from the harmonic modes at Γ. One soft mode can dominate that part in a cell.", "known_error": "These weren't themselves checked against measurements. In 356 oxide cells both constants were a median 2% above those of a method in VASP, whose static constant erred by about 25% against measured oxides. That one was 1.6 to 1.8 times too high for five of nine films with much La or Zr, and only 0.4 to 0.6 of the four highest measured constants, those of Nb₂O₅, SrTa₂O₆, LaLuO₃ and a bismuth borate.", "electronic_dielectric_constant": 3.84, "static_dielectric_constant": 15.1, "mean_born_charges_e": {"Ge": 3.46, "O": -1.96, "Sn": 3.96, "Zn": 2.2}}, "run_times": ["r²SCAN+rVV10 relaxation, perturbation theory with a field and Allen–Feldman sums in our DFT code (100 atoms): 750 s on 16 vCPUs (AMD EPYC)."]}